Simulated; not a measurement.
{"material": "amorphous SiO₂/largely crystalline HfO₂ with an oxide layer of 50% Nb and 50% Ti", "family": "dipole layers between amorphous silica and largely crystalline hafnia", "design": {"dopant": "Nb", "codopant": "Ti", "share": 50}, "added_cations_1e14_per_cm2": {"Nb": 3.63, "Ti": 3.63}, "method": "Learned potentials made this structure. NEP89 quenched the two films, and PET-MAD relaxed them, and then, with every mass set to 25 u, melted the middle of the stack at 5000 K, held it at 3200 K for 4.5 ps, cooled it to 1400 K in 9 ps and then to 100 K, and relaxed it. r²SCAN at 500 eV (PAW, Γ point, dipole correction) then relaxed it for up to 12 steps, towards 0.12 eV/Å. Atoms tagged 0 stayed where the potentials put them, and those tagged 2 moved as one body. The undoped stacks' and crystalline oxides' values were calculated beforehand in the DFT code, with the same PAW files. A threshold shift is the vacuum step of a blank, which is the same stack with a layer of HfO₂, less this stack's.", "check_against_measurements": "This method missed its check: for six elements, differences between mean shifts were 0.32 V off, where 0.25 was allowed and predicting no change gives 0.44. That supports a large change's direction, and not its size. The other quantities are unchecked. No measured shift was compared for Nb. Measured with Ti alone, in other stacks: about +0.25 V for 1 nm of its oxide (Maeng et al., Applied Physics Letters 96, 082905, 2010).", "limits": "There is no silicon channel, gate metal or fixed charge, and the layer was put at the interface by hand. The potentials have no explicit long-range electrostatics. PET-MAD's energies favour large dipoles more than r²SCAN's do, so it probably exaggerates differences between layers. The slab's free faces can set its gap. The melt's height is fixed by an assumed volume for each oxide, which the added thickness mostly repeats.", "note": "This is one small glass. Its step scatters from glass to glass by 0.6 to 1.2 V, depending on the layer, so only the mean of many is a prediction. A state's shares are as the DFT code divides it among the atoms, and another division would give other shares.", "zero_of_the_shifts": "The blank only adds HfO₂ to HfO₂, which should shift nothing, yet its vacuum step lies 0.26 ± 0.05 V from that of the stack with no layer, for an unknown cause. So the zero of these shifts is unsure by about that much, and those from the blank were mostly more negative than the measured ones. This layer's mean shift is negative from the blank and positive from the stack with no layer, so the calculation doesn't show which way it moves a threshold.", "threshold_shift_of_all_cells_V": {"mean": -0.101, "standard_error": 0.06, "cells": 127, "mean_from_the_stack_with_no_layer": 0.162}, "r2SCAN": {"vacuum_step_hafnia_less_silica_eV": -1.783, "slab_gap_eV": 3.279, "highest_filled_state_shares": {"O": 0.96, "Si": 0.0, "Hf": 0.04, "Nb": 0.0, "Ti": 0.0}, "lowest_empty_state_shares": {"O": 0.26, "Si": 0.0, "Hf": 0.04, "Nb": 0.23, "Ti": 0.47}, "threshold_shift_V": 0.554, "largest_force_left_eV_per_angstrom": 0.118, "dopants": {"Nb": {"effective_coordination_number": 4.48, "oxygen_bond_angstrom": 1.904, "share_of_its_oxygens_on_Si": 0.33, "share_of_its_oxygens_on_Hf": 0.39}, "Ti": {"effective_coordination_number": 4.73, "oxygen_bond_angstrom": 1.897, "share_of_its_oxygens_on_Si": 0.05, "share_of_its_oxygens_on_Hf": 0.75}}, "Si_O_Si_bridges": 43, "oxygens_on_one_Si": 10, "O_O_bonds": 0}, "structure_from_the_learned_potentials": {"cell_angstrom": [10.5, 10.5, 29.0], "elements": "O Si O O Si Si O O O O O Si O Si O Si O O Si O O O O Si Si O Si O Si O Si O O O Si Si O O Si O O O Si O Si O Si Si Si O O O Si Si O O O Si O O O O O O O Si O O O O O O O O O Hf Hf O O O O O O O O Hf O O O O O O O Hf O O O O O O Hf Hf O O O O Hf O Hf Hf O O O Hf Hf O O O O Hf O O O Hf O Hf O O O Hf Hf Hf O Hf O Hf O Hf Hf Hf Hf O O Hf O O O Nb O O O O Nb O O O O O O Ti Nb Nb Ti O O O O Ti O Ti", "tags": "10000011001001100010110110111100101010111001000100110000111000100000101021221112222212211222121221111221111112211112122111212222222222111122111111111111111111111111111111", "positions_angstrom": [[8.522, 9.38, 9.423], [5.124, 1.172, 6.025], [5.323, 3.706, 8.363], [8.865, 1.651, 5.728], [7.66, 2.62, 6.247], [10.136, 1.412, 6.698], [8.944, 3.046, 12.734], [3.918, 0.483, 10.184], [8.237, 4.099, 5.994], [4.528, 6.225, 8.369], [10.067, 9.359, 11.449], [8.641, 9.618, 7.855], [7.549, 8.554, 5.003], [5.254, 0.77, 11.068], [2.734, 3.116, 12.065], [0.167, 6.698, 8.389], [8.772, 8.165, 7.153], [3.753, 8.69, 8.83], [2.991, 10.065, 9.224], [9.89, 0.076, 7.576], [9.778, 5.365, 11.868], [7.31, 4.734, 11.451], [0.75, 8.021, 7.593], [9.182, 8.383, 10.523], [0.537, 0.053, 10.922], [2.434, 0.303, 7.889], [6.362, 8.304, 11.03], [7.899, 7.87, 11.389], [2.251, 4.158, 10.866], [3.426, 4.355, 9.796], [5.025, 7.752, 8.413], [9.002, 6.321, 5.184], [6.153, 1.722, 10.078], [10.246, 2.674, 7.726], [1.083, 0.736, 13.829], [6.013, 2.256, 8.56], [1.06, 0.833, 12.217], [3.163, 4.462, 6.966], [10.301, 2.666, 9.401], [1.087, 3.425, 10.014], [5.993, 9.833, 11.363], [3.552, 1.296, 5.645], [1.809, 5.321, 6.663], [4.976, 1.496, 12.479], [9.44, 5.14, 6.213], [1.423, 5.681, 8.216], [2.34, 0.419, 6.279], [9.776, 3.105, 14.148], [8.935, 7.883, 5.544], [7.305, 10.165, 7.13], [1.69, 9.756, 10.12], [10.41, 1.648, 14.464], [4.047, 4.688, 8.358], [1.264, 8.144, 6.044], [5.156, 1.198, 7.663], [0.493, 4.634, 5.943], [6.198, 7.981, 9.464], [8.842, 4.136, 11.514], [10.329, 1.145, 9.962], [9.471, 5.82, 7.69], [0.996, 1.225, 5.873], [10.416, 8.448, 5.14], [8.777, 3.59, 15.328], [2.024, 6.709, 5.797], [6.22, 2.295, 5.535], [6.49, 9.203, 6.082], [7.465, 2.416, 7.851], [5.609, 8.139, 6.938], [10.096, 7.239, 9.805], [2.268, 9.375, 5.756], [9.037, 3.442, 10.06], [5.518, 10.246, 5.347], [4.33, 4.988, 23.947], [3.376, 3.876, 14.868], [6.814, 10.236, 22.179], [8.289, 3.237, 23.566], [4.656, 3.813, 16.462], [2.878, 8.451, 20.257], [3.291, 4.034, 17.933], [1.564, 3.234, 22.18], [4.332, 8.486, 23.944], [6.811, 3.238, 22.184], [9.536, 3.245, 21.979], [4.332, 1.486, 23.944], [6.882, 6.252, 14.173], [5.699, 4.988, 22.474], [4.289, 10.239, 21.987], [2.294, 1.528, 16.978], [3.06, 6.897, 18.128], [1.564, 6.733, 22.183], [1.89, 1.482, 23.994], [9.584, 1.489, 23.932], [7.928, 10.438, 18.175], [0.45, 4.984, 22.466], [0.145, 1.382, 20.36], [7.144, 8.488, 23.995], [1.889, 4.981, 23.996], [0.086, 8.577, 20.376], [0.364, 10.29, 18.464], [6.574, 4.543, 16.434], [9.37, 10.305, 19.846], [0.454, 8.483, 22.463], [4.285, 6.739, 21.988], [5.54, 1.442, 20.334], [5.02, 4.307, 12.989], [0.204, 4.875, 20.368], [3.926, 0.428, 16.557], [5.354, 0.276, 18.094], [3.137, 7.464, 16.053], [0.454, 1.483, 22.462], [7.144, 1.486, 23.994], [5.408, 8.466, 20.228], [5.391, 5.092, 20.295], [9.446, 6.582, 19.903], [4.229, 3.426, 19.803], [1.89, 8.485, 23.994], [3.02, 1.623, 19.762], [6.813, 6.736, 22.184], [1.566, 10.234, 22.177], [1.52, 4.944, 18.609], [8.379, 8.166, 19.186], [8.114, 6.445, 16.928], [9.582, 4.989, 23.94], [9.472, 3.13, 19.816], [9.584, 8.485, 23.935], [8.29, 6.735, 23.567], [4.284, 3.242, 21.989], [9.537, 6.738, 21.978], [7.142, 4.986, 23.997], [3.035, 3.233, 23.573], [8.29, 10.235, 23.564], [5.701, 1.486, 22.472], [9.54, 10.237, 21.978], [3.036, 10.233, 23.57], [8.488, 4.97, 19.212], [0.727, 5.85, 13.178], [8.12, 1.507, 20.129], [4.112, 6.782, 19.945], [3.036, 6.733, 23.573], [5.702, 8.487, 22.472], [4.26, 10.172, 19.835], [5.569, 2.937, 18.282], [0.736, 3.03, 18.677], [1.502, 8.532, 18.764], [5.428, 7.21, 11.821], [0.506, 4.145, 14.052], [1.903, 6.977, 14.574], [8.623, 4.447, 17.038], [2.952, 9.98, 18.274], [6.289, 8.167, 16.633], [10.398, 4.809, 17.12], [9.234, 8.831, 16.16], [6.147, 5.614, 12.589], [2.856, 5.062, 20.147], [1.966, 5.533, 11.632], [0.493, 6.731, 18.689], [8.33, 2.78, 18.029], [0.841, 9.727, 14.298], [9.938, 7.19, 13.983], [6.473, 6.352, 15.949], [3.742, 2.625, 13.551], [7.912, 8.66, 17.383], [0.28, 8.25, 15.121], [4.616, 6.013, 16.021], [2.595, 1.222, 14.226], [4.861, 1.964, 15.603], [3.863, 9.207, 15.624], [6.732, 1.531, 18.774], [1.354, 8.237, 16.713], [1.593, 1.332, 18.599]]}, "structure_after_r2SCAN": {"cell_angstrom": [10.5, 10.5, 29.0], "elements": "O Si O O Si Si O O O O O Si O Si O Si O O Si O O O O Si Si O Si O Si O Si O O O Si Si O O Si O O O Si O Si O Si Si Si O O O Si Si O O O Si O O O O O O O Si O O O O O O O O O Hf Hf O O O O O O O O Hf O O O O O O O Hf O O O O O O Hf Hf O O O O Hf O Hf Hf O O O Hf Hf O O O O Hf O O O Hf O Hf O O O Hf Hf Hf O Hf O Hf O Hf Hf Hf Hf O O Hf O O O Nb O O O O Nb O O O O O O Ti Nb Nb Ti O O O O Ti O Ti", "tags": "10000011001001100010110110111100101010111001000100110000111000100000101021221112222212211222121221111221111112211112122111212222222222111122111111111111111111111111111111", "positions_angstrom": [[8.514, 9.371, 9.421], [5.124, 1.172, 6.025], [5.323, 3.706, 8.363], [8.865, 1.651, 5.728], [7.66, 2.62, 6.247], [10.136, 1.412, 6.698], [8.895, 2.976, 12.672], [3.905, 0.472, 10.187], [8.237, 4.099, 5.994], [4.528, 6.225, 8.369], [10.052, 9.34, 11.443], [8.641, 9.618, 7.855], [7.549, 8.554, 5.003], [5.254, 0.749, 11.05], [2.694, 3.05, 12.016], [0.167, 6.698, 8.389], [8.772, 8.165, 7.153], [3.753, 8.69, 8.83], [2.983, 10.055, 9.219], [9.89, 0.076, 7.576], [9.71, 5.3, 11.8], [7.234, 4.645, 11.384], [0.75, 8.021, 7.593], [9.165, 8.368, 10.518], [0.524, 0.019, 10.893], [2.434, 0.303, 7.889], [6.354, 8.286, 11.03], [7.888, 7.848, 11.384], [2.231, 4.122, 10.837], [3.418, 4.337, 9.787], [5.025, 7.752, 8.413], [9.002, 6.321, 5.184], [6.149, 1.715, 10.076], [10.246, 2.674, 7.726], [1.044, 0.687, 13.784], [6.013, 2.256, 8.56], [1.046, 0.805, 12.181], [3.163, 4.462, 6.966], [10.287, 2.637, 9.386], [1.065, 3.408, 9.986], [5.998, 9.821, 11.348], [3.552, 1.296, 5.645], [1.809, 5.321, 6.663], [4.979, 1.467, 12.47], [9.44, 5.14, 6.213], [1.423, 5.681, 8.216], [2.34, 0.419, 6.279], [9.701, 3.034, 14.097], [8.935, 7.883, 5.544], [7.305, 10.165, 7.13], [1.68, 9.721, 10.104], [10.359, 1.587, 14.408], [4.047, 4.688, 8.358], [1.264, 8.144, 6.044], [5.156, 1.198, 7.663], [0.493, 4.634, 5.943], [6.2, 7.959, 9.464], [8.774, 4.069, 11.462], [10.326, 1.116, 9.938], [9.471, 5.82, 7.69], [0.996, 1.225, 5.873], [10.416, 8.448, 5.14], [8.659, 3.458, 15.264], [2.024, 6.709, 5.797], [6.22, 2.295, 5.535], [6.49, 9.203, 6.082], [7.465, 2.416, 7.851], [5.609, 8.139, 6.938], [10.09, 7.233, 9.804], [2.268, 9.375, 5.756], [9.0, 3.383, 10.016], [5.518, 10.246, 5.347], [4.164, 4.794, 23.858], [3.319, 3.801, 14.82], [6.649, 10.043, 22.091], [8.124, 3.043, 23.478], [4.578, 3.698, 16.412], [2.749, 8.264, 20.174], [3.184, 3.851, 17.853], [1.399, 3.04, 22.092], [4.166, 8.292, 23.855], [6.646, 3.044, 22.095], [9.371, 3.052, 21.89], [4.167, 1.293, 23.855], [6.879, 6.108, 14.088], [5.534, 4.794, 22.385], [4.124, 10.045, 21.898], [2.154, 1.357, 16.887], [2.964, 6.728, 18.034], [1.399, 6.54, 22.094], [1.724, 1.288, 23.905], [9.419, 1.295, 23.844], [7.804, 10.272, 18.094], [0.285, 4.79, 22.377], [-0.01, 1.201, 20.274], [6.978, 8.294, 23.906], [1.723, 4.788, 23.907], [-0.044, 8.391, 20.292], [0.238, 10.108, 18.389], [6.488, 4.434, 16.376], [9.227, 10.109, 19.756], [0.288, 8.289, 22.375], [4.12, 6.545, 21.9], [5.397, 1.247, 20.246], [4.916, 4.288, 12.919], [0.054, 4.687, 20.276], [3.804, 0.295, 16.462], [5.221, 0.126, 17.996], [3.039, 7.339, 15.971], [0.289, 1.289, 22.374], [6.979, 1.292, 23.905], [5.28, 8.277, 20.132], [5.25, 4.903, 20.208], [9.328, 6.42, 19.81], [4.097, 3.237, 19.719], [1.724, 8.291, 23.906], [2.889, 1.43, 19.665], [6.648, 6.543, 22.096], [1.401, 10.04, 22.089], [1.392, 4.75, 18.519], [8.301, 8.017, 19.063], [8.012, 6.338, 16.862], [9.417, 4.795, 23.851], [9.341, 2.946, 19.731], [9.419, 8.291, 23.846], [8.125, 6.541, 23.479], [4.119, 3.048, 21.9], [9.371, 6.544, 21.89], [6.977, 4.793, 23.908], [2.869, 3.039, 23.484], [8.125, 10.041, 23.476], [5.536, 1.292, 22.384], [9.374, 10.044, 21.89], [2.871, 10.039, 23.481], [8.361, 4.816, 19.1], [0.645, 5.788, 13.106], [7.976, 1.328, 20.054], [3.974, 6.593, 19.856], [2.871, 6.539, 23.484], [5.537, 8.293, 22.383], [4.139, 9.986, 19.733], [5.475, 2.788, 18.227], [0.607, 2.847, 18.594], [1.387, 8.354, 18.681], [5.402, 7.21, 11.822], [0.402, 4.112, 14.033], [1.84, 6.89, 14.468], [8.506, 4.311, 16.98], [2.844, 9.791, 18.167], [6.231, 8.077, 16.432], [10.286, 4.66, 17.037], [9.158, 8.753, 16.045], [6.081, 5.556, 12.504], [2.716, 4.87, 20.064], [1.928, 5.489, 11.6], [0.398, 6.548, 18.625], [8.226, 2.624, 17.953], [0.826, 9.676, 14.258], [9.874, 7.165, 13.856], [6.385, 6.241, 15.842], [3.704, 2.562, 13.496], [7.836, 8.512, 17.245], [0.214, 8.185, 15.023], [4.545, 5.908, 15.936], [2.553, 1.163, 14.187], [4.774, 1.86, 15.566], [3.768, 9.077, 15.538], [6.618, 1.356, 18.694], [1.249, 8.073, 16.632], [1.458, 1.148, 18.504]]}, "run_times": ["melt and quench of 2 cells with the learned potential PET-MAD, 64 runs (170 atoms): 3,146 to 6,176 s each on 4 vCPUs (AMD EPYC, Intel Xeon).", "r²SCAN relaxation, 128 runs (170 atoms): 121 to 944 s each on 16 vCPUs (AMD EPYC, Intel Xeon).", "HSE06 single point, 4 runs (170 atoms): 525 to 1,645 s each on 16 vCPUs (AMD EPYC, Intel Xeon)."]}